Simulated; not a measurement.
{"material": "amorphous As₅₀Sn₁₅Sb₅Se₃₀", "nominal_atomic_percent": {"As": 50.0, "Sb": 5.0, "Se": 30.0, "Sn": 15.0}, "how_its_cells_were_made": "A learned potential (a NEP) cooled 6 melts of about 100 atoms (starting temperature 1200 K) at 0.7 K/ps, under 0.3 GPa, and another, PET-MAD, annealed them. VASP, in r²SCAN+rVV10 without spin, then relaxed each glass's atoms and volume at 0 K. The melts were cooled under a load, which was chosen to bring six trial glasses near their measured densities. So fast a quench leaves more disorder than a real glass has, and the composition may really crystallise or unmix.", "cell": "Number 6 of 6. One cell's values scatter about the glass's.", "atoms_in_the_cell": {"As": 51, "Sb": 5, "Se": 31, "Sn": 15}, "structure": {"method": "A learned potential's quench, last relaxed in r²SCAN+rVV10 by our DFT code.", "cubic_cell_side_angstrom": 14.053, "positions_angstrom": {"As": [[13.19, 7.12, 5.72], [0.35, 7.11, 3.6], [13.16, 4.12, 7.66], [11.48, 8.37, 12.59], [13.74, 1.82, 2.37], [2.31, 2.49, 6.36], [8.38, 4.79, 12.41], [10.36, 2.0, 11.16], [4.94, 10.26, 10.58], [7.74, 10.44, 2.09], [9.74, 5.65, 0.28], [4.99, 11.52, 7.03], [5.76, 9.49, 8.3], [1.4, 2.52, 0.79], [13.94, 3.72, 3.94], [11.78, 4.52, 13.45], [1.29, 4.96, 1.4], [9.28, 12.89, 13.17], [0.33, 7.19, 9.23], [3.64, 8.23, 11.34], [2.96, 0.12, 5.85], [10.89, 8.43, 3.42], [2.59, 6.18, 13.74], [2.39, 3.75, 4.21], [2.27, 12.61, 0.52], [1.68, 0.06, 11.18], [8.69, 6.62, 10.77], [13.29, 6.08, 0.5], [0.52, 7.15, 12.72], [12.29, 0.41, 10.99], [5.31, 0.35, 4.94], [0.39, 5.4, 10.98], [11.08, 7.06, 10.55], [5.2, 10.47, 4.81], [9.25, 1.29, 13.17], [7.66, 10.23, 4.55], [9.36, 8.09, 13.8], [12.02, 4.86, 11.0], [4.31, 11.78, 13.5], [1.82, 0.21, 3.71], [2.77, 7.6, 9.08], [11.17, 4.91, 6.27], [2.82, 12.19, 2.92], [7.83, 7.71, 4.54], [3.13, 2.02, 2.58], [6.53, 13.44, 6.96], [10.04, 9.71, 1.52], [13.07, 8.81, 2.35], [5.23, 12.48, 3.39], [0.76, 5.87, 7.15], [13.84, 2.36, 6.05]], "Sb": [[8.56, 1.91, 4.9], [6.2, 5.95, 13.5], [9.0, 11.96, 6.76], [11.68, 12.04, 14.04], [5.58, 5.53, 7.61]], "Se": [[8.12, 9.65, 8.53], [6.78, 9.77, 12.05], [0.13, 1.86, 10.4], [13.61, 11.02, 3.29], [13.32, 9.31, 6.61], [2.39, 8.35, 3.88], [10.42, 13.89, 5.58], [6.85, 3.18, 10.09], [3.42, 1.38, 12.21], [13.01, 0.22, 13.32], [7.63, 1.23, 2.42], [5.16, 3.64, 13.93], [10.89, 2.48, 3.8], [6.78, 13.28, 10.37], [7.01, 7.34, 2.31], [10.19, 12.67, 9.07], [4.81, 9.88, 0.9], [2.55, 9.78, 8.13], [5.59, 7.1, 5.45], [2.98, 3.9, 9.26], [2.72, 13.26, 9.26], [5.17, 6.34, 11.12], [5.68, 13.49, 0.45], [1.05, 10.62, 0.01], [10.17, 6.82, 7.22], [11.1, 13.24, 2.28], [11.03, 10.36, 11.34], [8.16, 4.56, 4.37], [5.53, 3.31, 6.36], [13.74, 12.47, 6.94], [9.8, 3.21, 7.43]], "Sn": [[10.57, 5.12, 3.34], [12.11, 0.39, 7.65], [8.49, 11.24, 10.72], [5.72, 5.17, 3.4], [4.79, 1.98, 8.7], [8.35, 5.21, 8.49], [11.32, 1.67, 1.09], [2.53, 8.69, 1.08], [8.43, 12.98, 1.67], [0.67, 11.47, 9.3], [8.52, 1.0, 9.23], [6.34, 1.21, 12.43], [3.2, 4.08, 11.86], [11.54, 10.66, 5.07], [1.48, 10.68, 5.25]]}}, "density": {"method": "The volume that VASP's r²SCAN+rVV10 gave after the learned potential's quench.", "known_error": "It was about 4% under the measured density in 32 chalcogenide glasses and films.", "g_per_cm3": 5.18}, "thermal_conductivity": {"method": "Calculated by the harmonic theory of Allen and Feldman, in r²SCAN+rVV10 without spin, by our plane-wave PAW DFT code. That relaxed the cell's atoms again at its volume, to 0.003 eV/Å, and found its force constants by perturbation theory, at 300 eV and Γ. They were interpolated to 4×4×4 wavevectors. The long-ranged forces of the Born charges are left out in this cell, and the levels there are smeared by 0.05 eV. A mode's diffusivity sums its couplings to the others by the heat flux, and we gave that sum's delta function a Gaussian's standard deviation of 0.39 meV, which is four spacings of the lower half of the modes. The modes have Bose–Einstein statistics, and the structure is frozen at every temperature. Anharmonicity, the long free paths of sound waves, any electrons' heat and a film's interfaces are left out.", "known_error": "It usually reads low, and it failed its check on changes. For about 35 chalcogenide glasses and films at room temperature, it gave a median of about 0.75 of the measured value, and 0.6 to 1.15 for eight in ten. Most bulk selenides read about 0.7, as did Ge₂Sb₂Te₅, the best-measured film, while one laboratory's films and two Te-rich glasses mostly read high. It followed the changes among bulk Ge–Ga–Se glasses, but among like tellurides it did worse than assuming none. Other temperatures are unchecked, and many such glasses soften or crystallise below 600 K.", "at_300_k_w_per_m_k": 0.176, "along_x_y_and_z_at_300_k_w_per_m_k": [0.181, 0.173, 0.173], "by_temperature_w_per_m_k": {"100 K": 0.159, "150 K": 0.169, "200 K": 0.173, "250 K": 0.175, "300 K": 0.176, "400 K": 0.177, "500 K": 0.177, "600 K": 0.178}, "notes_on_the_results": {"cautions": ["Its response to a field was very uneven, or off by over 10% by the program's estimate, so it was run again without the field."]}}, "run_times": ["r²SCAN+rVV10 relaxation, perturbation theory with a field and Allen–Feldman sums in our DFT code (102 atoms): 966 s on 16 vCPUs (AMD EPYC).", "r²SCAN+rVV10 relaxation, perturbation theory and Allen–Feldman sums in our DFT code (102 atoms): 925 s on 16 vCPUs (AMD EPYC)."]}